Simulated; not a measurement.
{"formula": "La2Pd2Cu", "space_group": "C2/m", "property": "Bader charges", "method": {"name": "r²SCAN, with Bader's analysis of the density", "program": "our DFT code", "known_error": "In our tests on over 100 crystals, our DFT code's and VASP's mean charges of an element differed by 0.01 e in the median, and by about 0.3 e at most, in perchlorates, where our DFT code's match a calculation with all the electrons."}, "notes": ["Sites are numbered by element in the order of the structure's list, and are given only where an element's atoms differ by 0.05 e or more.", "A Bader charge is not an oxidation state: in a salt it's usually smaller, and in an alloy it also counts how the atoms share the space.", "Our own script averages the atoms' charges, and gives any maximum of the density on a bond between two like atoms of a non-metal or metalloid to those atoms.", "Electrons between the atoms, as in an electride, count as an atom's unless the density has a maximum there."], "structure": {"cell": {"a": 11.031, "b": 4.255, "c": 11.412, "beta": 119.48}, "sites": [["La", "4i", 0.0455, 0, 0.3569], ["La", "4i", 0.1898, 0, 0.1059], ["Pd", "4i", 0.3603, 0, 0.4166], ["Pd", "4i", 0.4714, 0, 0.1144], ["Cu", "4i", 0.2751, 0, 0.6809]], "relaxed_in": "r²SCAN", "starting_structure": "a calculated one from the Alexandria database"}, "values": {"mean_charges_e": {"La": 1.45, "Pd": -1.21, "Cu": -0.48}, "charges_of_unlike_sites_e": {"La1": 1.52, "La2": 1.38, "Pd1": -1.04, "Pd2": -1.38}, "mean_basin_volumes_Å3": {"La": 23.2, "Pd": 26.1, "Cu": 18.1}}, "ground_state": {"method": "r²SCAN", "program": "our DFT code", "energy_above_hull_meV_per_atom": 38, "magnetic_order": "none"}, "run_times": {"this_property": ["Our DFT code, r²SCAN single point with Bader charges (10 atoms, 450 k-points): 26 s on 16 vCPUs (AMD EPYC)."]}}